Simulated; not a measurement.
{"formula": "YVO4", "space_group": "Cmcm", "property": "relaxed structure and formation energy", "method": {"name": "r²SCAN", "program": "dft", "known_error": "On oxides and halides in our tests, it missed measured formation enthalpies by 0.07 eV per atom and volumes by 1% on average. Its competing phases and elements may have used any of our builds. Put on one zero, their energies agreed within 0.13 meV per atom in nine of ten, but about one magnetic run in fifty ended in another state."}, "notes": ["A learned potential took the relaxation's first steps, and DFT finished it. No distortion of lower symmetry was looked for, except any that an order of spins or orbitals brings, so the crystal may be unstable against one.", "The hull is built from a list of measured and predicted phases of these elements, in the same method. Most of those were relaxed by a learned potential and then loosely by DFT, which in a few left the potential's cell as it was.", "In our tests the cohesive energies of 22 transition metals missed by 0.4 eV per atom on average, and a compound carries its elements' errors in proportion.", "A label such as O1 counts that element's sites, in the structure's order.", "The formation energy is relative to hcp Y (ferromagnetic in r²SCAN, unlike the real metal; the moments lower that metal by about 40 meV per Y atom), bcc V and O₂ molecules.", "In our tests on thirteen oxides of pentavalent V, the gap in r²SCAN was from 13% narrower than the measured one to 30% wider, and more often wider."], "structure": {"cell": {"a": 5.781, "b": 8.639, "c": 7.165}, "sites": [["Y", "4a", 0, 0, 0], ["V", "4c", 0, 0.3648, 0.25], ["O", "8f", 0, 0.2555, 0.0582], ["O", "8g", 0.2452, 0.9757, 0.25]], "relaxed_in": "r²SCAN", "before_relaxation": {"source": "a calculated one from the Open Quantum Materials Database", "space_group": "Cmcm", "cell": {"a": 5.828, "b": 8.434, "c": 7.077}, "sites": [["Y", "4a", 0, 0, 0], ["V", "4c", 0, 0.3735, 0.25], ["O", "8f", 0, 0.2631, 0.0502], ["O", "8g", 0.2436, 0.986, 0.25]]}}, "values": {"formation_energy_eV_per_atom": -3.197, "energy_above_hull_meV_per_atom": 97, "cohesive_energy_eV_per_atom": 6.56, "band_gap_eV": 3.7, "gap_is_direct": false, "least_direct_gap_eV": 3.71, "density_g_per_cm3": 3.78, "volume_Å3_per_atom": 14.91, "magnetic_order": "none", "dimensions_of_bonding": 3, "is_polar": false, "nearest_neighbours_Å": {"V–O": 1.67, "Y–O": 2.25}, "neighbours": {"Y": "6 O (2 at 2.25 and 4 at 2.29 Å) [YO₆ octahedron, angles 76 to 104°]", "V": "4 O (2 at 1.67 and 2 at 1.76 Å) [VO₄ tetrahedron]", "O1": "1 V at 1.67 Å and 1 Y at 2.25 Å", "O2": "1 V at 1.76 Å and 2 Y at 2.29 Å"}, "shortest_distances_of_other_pairs_Å": {"Y–Y": 3.58, "Y–V": 3.6}, "lowest_mixture_of_other_formulas": [{"formula": "Y5V2O12", "space_group": "C2/m", "share_of_atoms": 0.633, "formation_energy_eV_per_atom": -3.516, "structure_is_from": "Alexandria"}, {"formula": "V2O5", "space_group": "P4/n", "share_of_atoms": 0.35, "formation_energy_eV_per_atom": -2.478, "structure_is_from": "our own calculations"}, {"formula": "O2", "space_group": "C2/m", "share_of_atoms": 0.017, "formation_energy_eV_per_atom": -0.028, "structure_is_from": "the Materials Project"}], "energy_above_that_mixture_meV_per_atom": -103}, "measured": ["Measured on YVO4 (zircon, I41/amd): band gap 3.8 eV (single crystal, optical absorption and reflectance).", "Measured on YVO4 (I41/amd): band gap 3.8 eV.", "Measured on YVO4 (zircon, I41/amd): density 4.23 g/cm³ (single crystal).", "Measured on YVO4 (I41/amd): density 4.22 g/cm³ (298 K).", "Measured on YVO4 (I41/amd): optical gap 4.0 eV (absorption edge, approximate).", "Measured on YVO4 (I41/amd): volume 13.28 Å³/atom (diffraction)."], "notes_on_the_results": {"notes": ["Through its 6 O, Y shares edges with 2 Y, and corners with 6 V. Through its 4 O, V shares corners with 6 Y.", "The crystal lies 97 meV per atom above another structure of this formula, a measured one (COD 9009764) in space group I4_1/amd. That structure has a formation energy of −3.294 eV per atom and 13.3 Å³ per atom, and is listed with 12 atoms in its primitive cell. On its own mesh of k-points, that structure's gap is 3.3 eV in r²SCAN.", "The V₂O₅ in the mixture lies 12 meV per atom below a measured form, which is in space group Pmmn (COD 2020756).", "No moments survive from a start with parallel spins.", "The band gap is indirect, from the zone-boundary point k = (0, 0, 0.5) to Γ. The least direct gap lies at Γ. Here k is in the reciprocal axes of the conventional cell."]}, "run_times": {"relaxation_and_ground_state": ["The learned potential PET-OMat, first guess at the structure, which DFT may not use (12 atoms): 9 s on 4 vCPUs (Intel Xeon).", "r²SCAN single point, 2 runs (12 atoms): 10 s (48 k-points, spin-polarised) and 13 s (240 k-points) on 4 vCPUs (AMD EPYC).", "r²SCAN relaxation (12 atoms, 48 k-points, 7 steps): 13 s on 4 vCPUs (AMD EPYC).", "r²SCAN single point with band energies, 2 runs (12 atoms, 48 k-points): 8 s (bands at 15 k-points) and 12 s (bands at 77 k-points) on 4 vCPUs (AMD EPYC).", "Together these used 4.3 vCPU-minutes."]}}